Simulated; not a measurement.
{"formula": "KIn4S5Cl", "space_group": "P2_1/m", "property": "electric field gradients and quadrupole couplings", "method": {"name": "r²SCAN", "program": "dft", "known_error": "In our tests on 74 crystals, 83 quadrupole couplings of various elements lay typically 10% from the measured ones, and within 25% four times in five, though small ones can be far off."}, "notes": ["The gradients are for atoms at rest. Vzz is the tensor's principal value of largest size. A coupling is the size of eQVzz/h, for the isotope's tabulated quadrupole moment Q (Stone, IAEA, INDC(NDS)-0833, 2021). A site's number counts its element's sites in the structure's order.", "Spin–orbit coupling is left out, which can move the gradients at and beside In. In our tests it moved some heavy elements' by next to nothing, and Bi's in Bi₂Se₃ by over half.", "The remaining notes are on the crystal's structure and ground state.", "The gap in r²SCAN is typically 20 to 30% too narrow, by our tests."], "caution": "Some of these results are doubtful; see the notes after them.", "values": {"sites": {"K": {"Vzz_1e21_V_per_m2": -1.01, "asymmetry": 0.55, "isotope": "39K", "quadrupole_coupling_size_MHz": 1.48, "highest_NQR_line_MHz": 0.774}, "In1": {"Vzz_1e21_V_per_m2": 8.44, "asymmetry": 0.92, "isotope": "115In", "quadrupole_coupling_size_MHz": 158, "highest_NQR_line_MHz": 24.4}, "In2": {"Vzz_1e21_V_per_m2": -16.3, "asymmetry": 0.18, "isotope": "115In", "quadrupole_coupling_size_MHz": 304, "highest_NQR_line_MHz": 50.6}, "In3": {"Vzz_1e21_V_per_m2": -15.5, "asymmetry": 0.2, "isotope": "115In", "quadrupole_coupling_size_MHz": 289, "highest_NQR_line_MHz": 48.0}, "In4": {"Vzz_1e21_V_per_m2": 3.31, "asymmetry": 0.21, "isotope": "115In", "quadrupole_coupling_size_MHz": 61.7, "highest_NQR_line_MHz": 10.2}, "S1": {"Vzz_1e21_V_per_m2": -5.5, "asymmetry": 0.19, "isotope": "33S", "quadrupole_coupling_size_MHz": 9.23, "highest_NQR_line_MHz": 4.64}, "S2": {"Vzz_1e21_V_per_m2": -3.65, "asymmetry": 0.58, "isotope": "33S", "quadrupole_coupling_size_MHz": 6.13, "highest_NQR_line_MHz": 3.23}, "S3": {"Vzz_1e21_V_per_m2": -4.1, "asymmetry": 0.07, "isotope": "33S", "quadrupole_coupling_size_MHz": 6.88, "highest_NQR_line_MHz": 3.44}, "S4": {"Vzz_1e21_V_per_m2": -4.03, "asymmetry": 0.04, "isotope": "33S", "quadrupole_coupling_size_MHz": 6.76, "highest_NQR_line_MHz": 3.38}, "S5": {"Vzz_1e21_V_per_m2": 4.4, "asymmetry": 0.17, "isotope": "33S", "quadrupole_coupling_size_MHz": 7.38, "highest_NQR_line_MHz": 3.71}, "Cl": {"Vzz_1e21_V_per_m2": -5.97, "asymmetry": 0.45, "Vzz_axis": "at 84° to its shortest bond (to In)", "isotope": "35Cl", "quadrupole_coupling_size_MHz": 11.8, "highest_NQR_line_MHz": 6.09}}}, "structure": {"cell": {"a": 8.986, "b": 3.941, "c": 15.202, "beta": 94.27}, "sites": [["K", "2e", 0.1076, 0.25, 0.1498], ["In", "2e", 0.3655, 0.25, 0.9367], ["In", "2e", 0.4477, 0.25, 0.3516], ["In", "2e", 0.732, 0.25, 0.2928], ["In", "2e", 0.8432, 0.25, 0.5541], ["S", "2e", 0.1848, 0.25, 0.7992], ["S", "2e", 0.3336, 0.25, 0.4985], ["S", "2e", 0.4678, 0.25, 0.0999], ["S", "2e", 0.7173, 0.25, 0.704], ["S", "2e", 0.9632, 0.25, 0.4006], ["Cl", "2e", 0.829, 0.25, 0.0067]], "relaxed_in": "r²SCAN", "starting_structure": "a guess, made by putting other elements into another crystal's structure, and relaxing or resizing it with learned potentials"}, "ground_state": {"method": "r²SCAN", "program": "dft", "energy_above_hull_meV_per_atom": 0, "magnetic_order": "none"}, "notes_on_the_results": {"notes": ["By Löwdin's projections, Cl's p orbital along the axis of Vzz holds 1.94 electrons, and the two across it 1.82 each on average. These counts move charge from anions to cations, so they compare only between sites with like neighbours, and to about 0.03 electron. In our tests an imbalance of under 0.2 electron followed the gradient poorly.", "Where the asymmetry is near 1, Vzz's sign and axis say little."]}, "run_times": {"this_property": ["r²SCAN single point with electric field gradients (22 atoms, 80 k-points): 22 s on 16 vCPUs (Intel Xeon).", "r²SCAN single point (22 atoms, 80 k-points): 35 s on 16 vCPUs (Intel Xeon).", "Together these used 15 vCPU-minutes."]}}